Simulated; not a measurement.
{"formula": "Al2SbP", "space_group": "I-42d", "property": "relaxed structure and formation energy", "method": {"name": "r²SCAN+rVV10", "program": "dft", "known_error": "On compounds with a large volume per atom in our tests, it missed measured formation enthalpies by 0.06 eV per atom and volumes by 1.7% on average."}, "notes": ["A learned potential took the relaxation's first steps, and DFT finished it. No distortion of lower symmetry was looked for, except any that an order of spins or orbitals brings, so the crystal may be unstable against one.", "The values with spin–orbit coupling rest on a further run, with no atom moved. All the others leave it out.", "The hull is built from a list of measured and predicted phases of these elements, in the same method. Most of those were relaxed by a learned potential and then loosely by DFT, which in a few left the potential's cell as it was.", "Our list of phases has no other structure of this formula, so none was compared.", "The gap in r²SCAN+rVV10 is typically 20 to 30% too narrow, by our tests."], "values": {"formation_energy_eV_per_atom": -0.447, "energy_above_hull_meV_per_atom": 36, "cohesive_energy_eV_per_atom": 3.9, "band_gap_eV": 1.46, "gap_is_direct": true, "least_direct_gap_eV": 1.46, "density_g_per_cm3": 3.52, "volume_Å3_per_atom": 24.38, "magnetic_order": "none", "formation_energy_with_spin_orbit_eV_per_atom": -0.446, "band_gap_with_spin_orbit_eV": 1.37, "least_direct_gap_with_spin_orbit_eV": 1.37, "dimensions_of_bonding": 3, "is_polar": false, "nearest_neighbours_Å": {"Al–P": 2.39, "Al–Sb": 2.65}, "neighbours": {"Al": "2 P at 2.39 Å (118° apart) and 2 Sb at 2.65 Å", "Sb": "4 Al at 2.65 Å [tetrahedron, angles 107 to 114°]", "P": "4 Al at 2.39 Å [PAl₄ tetrahedron]"}, "shortest_distances_of_other_pairs_Å": {"Al–Al": 3.81}, "lowest_mixture_of_other_formulas": [{"formula": "AlP", "space_group": "F-43m", "share_of_atoms": 0.5, "formation_energy_eV_per_atom": -0.729, "structure_is_from": "the Materials Project"}, {"formula": "AlSb", "space_group": "F-43m", "share_of_atoms": 0.5, "formation_energy_eV_per_atom": -0.238, "structure_is_from": "the Materials Project"}], "energy_above_that_mixture_meV_per_atom": 36}, "structure": {"cell": {"a": 5.815, "c": 11.538}, "sites": [["Al", "8d", 0.288, 0.25, 0.125], ["Sb", "4a", 0, 0, 0], ["P", "4b", 0, 0, 0.5]], "relaxed_in": "r²SCAN+rVV10", "before_relaxation": {"source": "a calculated one from the Alexandria database", "space_group": "I-42d", "cell": {"a": 5.869, "c": 11.635}, "sites": [["Al", "8d", 0.2892, 0.25, 0.125], ["Sb", "4a", 0, 0, 0], ["P", "4b", 0, 0, 0.5]]}}, "notes_on_the_results": {"notes": ["The formation energy is relative to fcc Al, rhombohedral Sb and black P (measured enthalpies start from red P or else from white P, which lies higher).", "No moments survive from a start with parallel spins.", "The band gap is direct, at Γ."]}, "run_times": {"relaxation_and_ground_state": ["The learned potential PET-MAD, first guess at the structure, which DFT may not use (8 atoms): 14 s on 4 vCPUs (AMD EPYC).", "r²SCAN+rVV10 single point, 3 runs (8 atoms): from 8 s (32 k-points) to 37 s (75 k-points, spin-polarised) on 4 vCPUs (AMD EPYC), summing to 62 s.", "r²SCAN+rVV10 relaxation (8 atoms, 75 k-points, 5 steps): 48 s on 4 vCPUs (AMD EPYC).", "r²SCAN+rVV10 single point with band energies, 2 runs (8 atoms, 75 k-points): 10 s (bands at 13 k-points) and 13 s (bands at 49 k-points) on 4 vCPUs (AMD EPYC).", "r²SCAN+rVV10+SOC single point with band energies (8 atoms, 32 k-points, bands at 9 k-points): 24 s on 4 vCPUs (AMD EPYC).", "Together these used 11 vCPU-minutes."]}}